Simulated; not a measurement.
{"formula": "Sr2Co3O8", "space_group": "P-1", "property": "Bader charges", "method": {"name": "r²SCAN+U (U = 2.3 eV on Co), with Bader's analysis of the density", "program": "our DFT code", "known_error": "In our tests on over 100 crystals, our DFT code's and VASP's mean charges of an element differed by 0.01 e in the median, and by about 0.3 e at most, in perchlorates, where our DFT code's match a calculation with all the electrons."}, "notes": ["Sites are numbered by element in the order of the structure's list, and are given only where an element's atoms differ by 0.05 e or more.", "A Bader charge is not an oxidation state: in a salt it's usually smaller, and in an alloy it also counts how the atoms share the space.", "Our own script averages the atoms' charges, and gives any maximum of the density on a bond between two like atoms of a non-metal or metalloid to those atoms.", "The remaining notes are on the crystal's structure and ground state.", "In our tests on oxides, the gap in r²SCAN with a U missed measured ones by 0.5 eV on average, and was about as often too wide as too narrow.", "r²SCAN+U can choose the wrong magnetic order, or give one to a crystal that really has none.", "With a U, an order of the d orbitals can distort a crystal far more than it really does."], "caution": "The crystal's structure or ground state is in some doubt; see the notes after the results.", "structure": {"cell": {"a": 4.981, "b": 5.789, "c": 6.341, "alpha": 115.2, "beta": 106.97, "gamma": 90.52}, "sites": [["Sr", "2i", 0.1788, 0.7202, 0.4477], ["Co", "1a", 0, 0, 0], ["Co", "2i", 0.4961, 0.2542, 1], ["O", "2i", 0.1101, 0.6929, 0.8268], ["O", "2i", 0.1257, 0.1282, 0.8154], ["O", "2i", 0.3981, 0.0813, 0.1831], ["O", "2i", 0.4771, 0.5818, 0.1985]], "relaxed_in": "r²SCAN+U (U = 2.3 eV on Co)", "starting_structure": "a guess, made by putting other elements into another crystal's structure, and relaxing or resizing it with learned potentials"}, "values": {"mean_charges_e": {"Sr": 1.64, "Co": 1.66, "O": -1.03}, "charges_of_unlike_sites_e": {"O1": -1.06, "O2": -1.04, "O3": -1.04, "O4": -0.99}, "mean_basin_volumes_Å3": {"Sr": 17.0, "Co": 6.9, "O": 12.7}}, "ground_state": {"method": "r²SCAN+U", "program": "our DFT code", "energy_above_hull_meV_per_atom": 70, "magnetic_order": "ferrimagnetic", "kind_of_order_is_decided_in_this_method": false}, "notes_on_the_results": {"notes": ["The remaining notes are on the crystal's structure and ground state.", "The crystal's relaxation began in space group C2/m with 13 atoms in the primitive cell, and didn't keep that symmetry.", "Learned potentials relaxed some other structures of this formula and put them higher, and DFT didn't calculate them, so one may still be lower.", "The magnetic order is undecided, since the lowest states are too close to rank with confidence.", "The gap depends on the order: in r²SCAN+U and on the same k-points, another state, with opposed spins and no net moment, has a gap that is 0.11 eV wider."]}, "run_times": {"this_property": ["Our DFT code, r²SCAN+U single point with Bader charges (13 atoms, 288 k-points, spin-polarised): 1.8 min on 16 vCPUs (AMD EPYC)."]}}